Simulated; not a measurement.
{"formula": "NbIrP", "space_group": "P-62m", "property": "optical response and colour of a metal", "method": {"name": "r²SCAN", "program": "dft", "known_error": "In our tests on 21 metals, its reflectance near 633 nm missed the measured one by 4 percentage points in the median, but by 19 to 28 in copper, TiN and AuAl₂, and in an earlier test by 38 in VN."}, "notes": ["The spectrum is that of independent particles, without local fields or spin–orbit coupling. The free electrons' damping isn't calculated, but taken as 0.1 eV. The transitions between bands are smeared by 0.1 eV, and their lifetimes, which would smooth peaks and dips, are left out.", "A reflectance is a flat surface's at normal incidence, and the colour is that of its mirror reflection in daylight. They and ε are means over polarisations. The film is free-standing and has that mean ε, and the sunlight is AM1.5G. The sphere is far smaller than the wavelength, and a value for a range is a mean over photon energy.", "The lowest plasmon is taken as the first energy at which ε₁ rises through zero with an ε₂ under 2, or under 5 if that zero is sharp. The strongest peak of energy loss can lie far higher. Over 8 eV ε₁ often grazes zero, so the plasmon can be many eV wide, and another zero could have counted. Its energy hasn't been tested against measurement."], "caution": "The crystal's structure or ground state is in some doubt; see the notes after the results.", "values": {"unscreened_plasma_energy_of_free_electrons_eV": 2.17, "least_unscreened_plasma_energy_over_polarisations_eV": 2.12, "polarisation_of_plasmon_and_onset": "none, as they are those of the mean ε", "lowest_plasmon_eV": 23.04, "interband_onset_eV": null, "reflectance_percent": {"450 nm": 48, "550 nm": 50, "633 nm": 56, "650 nm": 55}, "permittivity_at_633_nm": {"ε1": 9.9, "ε2": 30}, "interband_ε2": {"0.5 eV": 66, "0.75 eV": 49, "1 eV": 30, "1.25 eV": 24, "1.5 eV": 29, "2 eV": 31, "3 eV": 19, "5 eV": 12}, "colour_CIELAB": {"L*": 77, "a*": 6, "b*": 5, "C*": 8}, "sunlight_absorbed_by_an_opaque_piece_percent": 46, "daylight_through_a_10_nm_film_percent": 22, "width_of_hyperbolic_range_eV": 0.0, "absorption_of_a_small_sphere_in_water_um2_per_um3": {"400 to 700 nm": 11, "700 to 1350 nm": 3.9}, "mean_interband_ε2_from_800_to_2500_nm": 37}, "structure": {"cell": {"a": 6.224, "c": 3.892}, "sites": [["Nb", "3f", 0.3992, 0, 0], ["Ir", "3g", 0.7323, 0, 0.5], ["P", "1a", 0, 0, 0], ["P", "2d", "1/3", "2/3", 0.5]], "relaxed_in": "r²SCAN", "starting_structure": "a calculated one from the Alexandria database"}, "ground_state": {"method": "r²SCAN", "program": "dft", "energy_above_hull_meV_per_atom": 79, "magnetic_order": "none"}, "notes_on_the_results": {"notes": ["The free electrons' plasma energy is 2.17 eV (2.1 across c and 2.3 along c). The mean ε₁ first rises through zero at 0.17 eV, but with an ε₂ of 106 that is too damped to count as a plasmon. The lowest zero that is sharp, or has little loss, is the plasmon at 23.04 eV.", "The mean ε₂ of the transitions between bands is already over 1 at 0.3 eV, the lowest energy that is looked at, so no onset is given. A clear window, in which it stays under 1 just above the plasmon, is looked for only where the plasmon lies under 5 eV.", "At 633 nm, depending on the polarisation, it reflects 58% across c and 54% along c, a contrast of 4 points.", "Between 0.5 and 5 eV, a small sphere of it in water absorbs with its most prominent peak at 2.31 eV, where its cross-section for each volume is 13 μm² per μm³ and ε is 0.82 + 13i for the polarisation that absorbs most. By 5 eV that cross-section has risen further, to 40. The sphere's plasmon needs ε₁ near −3.5 and a small ε₂.", "From 5.17 eV to 6.47 eV, ε₁ is negative for one polarisation and positive for another, and that is the widest of several such stretches. But to count as hyperbolic it has to be larger in size than ε₂ in both, and no such range is 0.05 eV wide. Within that stretch it comes nearest at 6.27 eV, where ε is −1.1 + 8.3i across c and 1.1 + 9.1i along c.", "The remaining notes are on the crystal's structure and ground state.", "Another structure of this formula, one built by analogy with a form of NbRhP, in space group Pnma, lies 7 meV per atom below the crystal."]}, "run_times": {"this_property": ["r²SCAN single point with independent-particle optics (9 atoms, 539 k-points, 125 bands, k·p interpolation between the k-points): 1.9 min on 4 vCPUs (Intel Xeon)."]}}